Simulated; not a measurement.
{"formula": "BTe", "space_group": "R-3m", "property": "lattice thermal conductivity", "of": {"temperature_K": 300}, "method": {"name": "the phonons' Boltzmann equation with three-phonon, four-phonon and isotope scattering, and wave-like tunnelling between branches, on forces from r²SCAN+rVV10", "program": "The DFT code, phono3py 4.13 and FourPhonon 1.3, with our own scripts for the force constants", "known_error": "In our test of r²SCAN+rVV10 near 300 K on 14 crystals of layers or chains, and none of molecules, it was typically a factor of 1.4 from the measured value, and mostly too high."}, "notes": ["The conductivity is a mean over directions, for the perfect lattice as it is at 0 K, whether or not that survives to this temperature.", "The force constants were fitted to the forces in 108 randomly displaced supercells, with Born charges found by perturbation theory with r²SCAN.", "Across weak bonds the value is the least sure: in three layered crystals, other random supercells moved it by 11 to 24%, and the ratio of the best direction to the worst by up to 37%.", "The strongest bonds set the cubic forces' share, which says little of a loosely held atom.", "The carriers' medians are weighted by the heat that each mode carries, and that of the free path needn't be the product of the other two. These medians follow whichever modes still carry the heat, so more scattering can raise them.", "The carriers' speed along a direction is only its part that way, and the figures that name no direction are of the mean.", "Branches are counted from the lowest at each wavevector.", "The phonons' mesh has 3,969 wavevectors, and a listed mode's share of the heat is that of all its equivalent wavevectors together. The modes nearest Γ also stand for the longer waves that the mesh misses, so their shares, and those of the lowest frequencies, depend on the mesh.", "The grains' walls are taken to scatter every phonon. The values by axis within one grain include tunnelling.", "Wavevectors q are in the reciprocal axes of the conventional cell.", "The values leave out spin–orbit coupling.", "The remaining notes are on the crystal's structure and ground state.", "The gap in r²SCAN+rVV10 is typically 20 to 30% too narrow, by our tests.", "With spin–orbit coupling a gap in r²SCAN+rVV10 is usually too narrow, so it needn't be nearer the real one than the gap without."], "values": {"conductivity_W_per_m_K": 52, "conductivity_by_axis_W_per_m_K": {"a": 76, "b": 76, "c": 2.9}, "isotopically_pure_conductivity_W_per_m_K": 81, "conductivity_in_100_nm_grains_W_per_m_K": 20, "conductivity_by_axis_within_one_100_nm_grain_W_per_m_K": {"a": 30, "b": 30, "c": 0.82}, "frequency_below_which_heat_is_carried_in_100_nm_grains_cm-1": {"50%": 104, "90%": 153}, "percent_of_heat_by_the_lowest_three_branches_in_100_nm_grains": 70, "lattice_thermal_diffusivity_mm2_per_s": 34, "isochoric_heat_capacity_MJ_per_m3_K": 1.53, "heat_carriers": {"median_free_path_nm": 150, "median_speed_km_per_s": 2.5, "median_lifetime_ps": 50, "percent_of_heat_capacity_that_carries_half_the_heat": 5.6}, "heat_carriers_along_the_best_direction": {"median_speed_km_per_s": 2.1, "median_lifetime_ps": 50, "percent_of_heat_capacity_that_carries_half_the_heat": 3.8}, "heat_carriers_along_the_worst_direction": {"median_speed_km_per_s": 1.4, "median_lifetime_ps": 190, "percent_of_heat_capacity_that_carries_half_the_heat": 0.08}, "frequency_below_which_heat_is_carried_cm-1": {"50%": 85, "90%": 140}, "percent_of_heat_by_frequency_cm-1": {"0 to 20": 4, "20 to 40": 15, "40 to 60": 12, "60 to 80": 16, "80 to 100": 16, "100 to 120": 13, "120 to 140": 14, "140 to 160": 7, "over 160": 3}, "percent_of_heat_by_branch": {"1": 21, "2": 27, "3": 32, "4": 8, "5": 8, "6": 4, "7 to 12": 1}, "modes_that_carry_the_most_heat": [{"branch": 3, "at": "q = (1/21, 0, 0)", "equivalent_wavevectors": 6, "frequency_cm-1": 30, "speed_km_per_s": 5.7, "lifetime_ps": 200, "percent_of_heat": 2.0}, {"branch": 3, "at": "q = (0, 1/21, 1/3)", "equivalent_wavevectors": 6, "frequency_cm-1": 30, "speed_km_per_s": 5.5, "lifetime_ps": 180, "percent_of_heat": 1.5}, {"branch": 2, "at": "q = (1/21, 0, 0)", "equivalent_wavevectors": 6, "frequency_cm-1": 18, "speed_km_per_s": 3.5, "lifetime_ps": 390, "percent_of_heat": 1.4}, {"branch": 3, "at": "q = (1/21, 0, 1/3)", "equivalent_wavevectors": 6, "frequency_cm-1": 31, "speed_km_per_s": 5.5, "lifetime_ps": 180, "percent_of_heat": 1.4}, {"branch": 2, "at": "q = (1/21, 0, 1/3)", "equivalent_wavevectors": 6, "frequency_cm-1": 19, "speed_km_per_s": 3.2, "lifetime_ps": 320, "percent_of_heat": 0.9}, {"branch": 3, "at": "q = (1/21, 1/21, 1/3)", "equivalent_wavevectors": 12, "frequency_cm-1": 51, "speed_km_per_s": 5.2, "lifetime_ps": 77, "percent_of_heat": 0.9}, {"branch": 2, "at": "q = (0, 1/21, 1/3)", "equivalent_wavevectors": 6, "frequency_cm-1": 20, "speed_km_per_s": 3.3, "lifetime_ps": 300, "percent_of_heat": 0.9}, {"branch": 3, "at": "q = (1/21, 0, 2/3)", "equivalent_wavevectors": 6, "frequency_cm-1": 34, "speed_km_per_s": 5.0, "lifetime_ps": 130, "percent_of_heat": 0.7}], "heat_capacity_weighted_anharmonic_linewidth_percent_of_frequency": 0.32, "cubic_forces_at_classical_thermal_displacements_percent_of_harmonic": 14, "four_phonon_percent_of_heat_carrying_phonons_scattering": 4, "tunnelling_percent_of_conductivity": 0}, "structure": {"cell": {"a": 3.572, "c": 22.511}, "sites": [["B", "6c", 0, 0, 0.0372], ["Te", "6c", 0, 0, 0.2507]], "relaxed_in": "r²SCAN+rVV10", "starting_structure": "a guess, made by putting other elements into a known structure and scaling its cell"}, "ground_state": {"method": "r²SCAN+rVV10", "program": "dft", "energy_above_hull_meV_per_atom": 130, "magnetic_order": "none"}, "notes_on_the_results": {"notes": ["The conductivity would be 5% higher without four-phonon scattering, and 14% lower in the relaxation-time approximation.", "Our own correction for the longest sound waves, which phono3py's mesh samples poorly, gives 4% of the conductivity.", "By the fitted force constants, the lowest optical mode at Γ is 96 cm⁻¹, moving the atoms mostly perpendicular to c, with 96% of its kinetic energy on Te; and the lowest mode of the waves that double the cell, at q = (0, 0, 3/2), is 22 cm⁻¹, moving the atoms mostly perpendicular to c, with 92% of its kinetic energy on Te. Under 40 cm⁻¹ the fit can be off by tens of cm⁻¹, and can hide a weak instability. A mode can be low because its atoms are heavy, so these shares needn't show which atom is held most loosely.", "A separate calculation of its harmonic spectrum, by frozen waves, found no imaginary mode at its own wavevectors."]}, "run_times": {"this_property": ["Drawing of randomly displaced supercells: 1 s on 4 vCPUs (AMD EPYC).", "r²SCAN+rVV10 single point, 54 runs: from 4 s (24 atoms, 18 k-points) to 15 s (32 atoms, 24 k-points) on 16 vCPUs (AMD EPYC), summing to 7.4 min.", "r²SCAN+rVV10 single point, 58 runs: from 10 s (16 atoms, 18 k-points) to 21 s (32 atoms, 2×2×2 k-mesh) on 4 vCPUs (AMD EPYC), summing to 15 min.", "r²SCAN DFPT permittivity and Born charges with their ground state (4 atoms, 242 k-points, 800-point k-mesh for the density and further k-points of its own for the field's response): 57 s on 4 vCPUs (AMD EPYC).", "phono3py and FourPhonon, phonon Boltzmann transport with three-phonon scattering and randomly sampled four-phonon processes, after a fit of force constants to given forces (4 atoms, 3,969 three-phonon q-points): 4.3 min on 16 vCPUs (AMD EPYC).", "Together these used 4.1 vCPU-hours."]}}